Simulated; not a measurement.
{"formula": "Y2N", "space_group": "R-3m", "property": "orbital make-up of the electronic states", "method": {"name": "r²SCAN+rVV10, with Löwdin's projections of the states", "program": "our DFT code", "known_error": "In our tests on 61 crystals, our DFT code and VASP agreed within 0.05 eV on a centre and 1 point on a share nine times in ten, but another choice of orbitals often changes a share by 10 to 60% of itself, and typically moves a centre by 0.1 eV, or by 0.3 for an early metal's d and 0.7 for a metal's p."}, "notes": ["Our DFT code projects the states on free atoms' orbitals, made orthogonal by Löwdin's method, and our own script averages over energy, so counts and shares are approximate.", "A shell's centre is the mean energy of the middle 80% of its filled states, over all its element's atoms, and its marks are the means around their 10% and 90% points. Its count includes its share of the bonds, so a formally empty shell has one too.", "What a shell has below the lowest energy that is counted, as in the 2s bands of N, O and F, is left out, so its count can be short.", "Energies are from the Fermi level, and states are counted down to −12 eV. A shell may have gaps between its marks, so its centre is a mean and needn't be a level. Weight in a distant band can pull a mark far out, and the centre too.", "Densities of states are of both spins, and are converged to about 5%, except beside narrow peaks and in dips. Those at the Fermi level are averaged over about 0.1 eV, so beside a steep edge they take in its tail.", "The rest of the states lies in shells that aren't named, such as most elements' outer s, or in no orbital, as between the atoms. Most metals' empty p shells aren't projected on, so their neighbours' counts and shares take in part of that weight.", "The d shell of Y is wide enough to take in part of the neighbours' states, so its weight in the filled states and at the Fermi level can be too high."], "caution": "The crystal's structure or ground state is in some doubt; see the notes after the results.", "values": {"filled_shells": {"Y 4d": {"electrons_per_atom": 1.8, "centre_eV": -2.07, "lower_mark_eV": -4.4, "upper_mark_eV": -0.3}, "N 2p": {"electrons_per_atom": 4.1, "centre_eV": -3.86, "lower_mark_eV": -4.6, "upper_mark_eV": -3.2}}, "states_at_the_fermi_level_per_eV_per_atom": 0.34, "mean_states_per_eV_per_atom_in_ranges_from_the_fermi_level": {"−1.5 to 0 eV": 0.56, "−0.3 to 0 eV": 0.44, "0 to 0.3 eV": 0.39, "0 to 1.5 eV": 0.61}, "shares_at_the_fermi_level_percent": {"Y 4d": 92, "N 2p": 2, "the rest": 6}, "states_at_the_fermi_level_per_eV_per_atom_of_its_element": {"Y 4d": 0.47, "N 2p": 0.023}}, "structure": {"cell": {"a": 3.509, "c": 17.685}, "sites": [["Y", "6c", 0, 0, 0.2585], ["N", "3a", 0, 0, 0]], "relaxed_in": "r²SCAN+rVV10", "starting_structure": "a calculated one from the Alexandria database"}, "ground_state": {"method": "r²SCAN+rVV10", "program": "our DFT code", "energy_above_hull_meV_per_atom": 81, "magnetic_order": "antiferromagnetic"}, "notes_on_the_results": {"notes": ["Within 1.5 eV of the Fermi level the density of states, per eV and atom and averaged over about 0.1 eV, is highest (0.99) at −0.60 eV. It stays above half of that from −0.78 to −0.23 eV. Within 1.5 eV of the Fermi level it is lowest (0.31) at +0.05 eV.", "The remaining notes are on the crystal's structure and ground state.", "Only some starts reach its moments, and DFT often gives such a metal moments that the real one lacks, so this one's may not be real."]}, "run_times": {"this_property": ["Our DFT code, r²SCAN+rVV10 single point with density of states (6 atoms, 12×12×12 k-mesh, 22×22×22 k-mesh for the density of states, spin-polarised): 2.2 min on 16 vCPUs (AMD EPYC)."]}}